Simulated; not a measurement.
{"formula": "Mg2ZnSe2S", "space_group": "Cmc2_1", "property": "orbital make-up of the electronic states", "method": {"name": "r²SCAN, with Löwdin's projections of the states", "program": "our DFT code", "known_error": "In our tests on 61 crystals, our DFT code and VASP agreed within 0.05 eV on a centre and 1 point on a share nine times in ten, but another choice of orbitals often changes a share by 10 to 60% of itself, and typically moves a centre by 0.1 eV, or by 0.3 for an early metal's d and 0.7 for a metal's p."}, "notes": ["Our DFT code projects the states on free atoms' orbitals, made orthogonal by Löwdin's method, and our own script averages over energy, so counts and shares are approximate.", "A shell's centre is the mean energy of the middle 80% of its filled states, over all its element's atoms, and its marks are the means around their 10% and 90% points. Its count includes its share of the bonds, so a formally empty shell has one too.", "In our tests against measurement (in arXiv:1505.05245 and arXiv:2007.11150), r²SCAN put the d states of Zn and Cd 1.6 to 3.2 eV too high.", "Energies are from the valence-band top, and states are counted down to −17 eV. A shell may have gaps between its marks, so its centre is a mean and needn't be a level. Weight in a distant band can pull a mark far out, and the centre too.", "The shares of the highest filled and the lowest empty state are means over any states that are degenerate with them. Those within 0.3 eV can differ, since a flatter band nearby can outweigh that state.", "These states are calculated without spin–orbit coupling, which would split Se 4p.", "The remaining notes are on the crystal's structure and ground state.", "The gap in r²SCAN is typically 20 to 30% too narrow, by our tests."], "caution": "Some of these results are doubtful; see the notes after them.", "structure": {"cell": {"a": 12.335, "b": 7.063, "c": 6.575}, "sites": [["Mg", "8b", 0.1598, 0.1744, 0], ["Zn", "4a", 0, 0.3483, 0.4813], ["Se", "8b", 0.1596, 0.1752, 0.6086], ["S", "4a", 0, 0.3472, 0.1233]], "relaxed_in": "r²SCAN", "starting_structure": "a calculated one from the Alexandria database"}, "values": {"filled_shells": {"Zn 3d": {"electrons_per_atom": 10.0, "centre_eV": -5.77, "lower_mark_eV": -6.0, "upper_mark_eV": -5.3}, "Se 4p": {"electrons_per_atom": 5.4, "centre_eV": -1.54, "lower_mark_eV": -3.4, "upper_mark_eV": -0.5}, "S 3p": {"electrons_per_atom": 5.3, "centre_eV": -2.11, "lower_mark_eV": -4.3, "upper_mark_eV": -0.7}}, "shares_within_0.3_eV_of_the_valence_band_top_percent": {"Se 4p": 71, "S 3p": 24, "Zn 3d": 3, "the rest": 2}, "shares_within_0.3_eV_of_the_conduction_band_bottom_percent": {"Se 4p": 4, "S 3p": 2, "the rest": 95}, "shares_of_the_highest_filled_state_percent": {"Se 4p": 68, "S 3p": 28, "Zn 3d": 3, "the rest": 2}, "shares_of_the_lowest_empty_state_percent": {"the rest": 99}}, "ground_state": {"method": "r²SCAN", "program": "our DFT code", "energy_above_hull_meV_per_atom": 30, "magnetic_order": "none"}, "notes_on_the_results": {"notes": ["The rest of the states lies in shells that aren't named, such as most elements' outer s, or in no orbital, as between the atoms. At the conduction-band bottom it is so large that the named shells are a poor description. Most metals' empty p shells aren't projected on, so their neighbours' counts and shares take in part of that weight."]}, "run_times": {"this_property": ["Our DFT code, r²SCAN single point with density of states (12 atoms, 4×4×4 k-mesh, 9×9×9 k-mesh for the density of states): 31 s on 16 vCPUs (AMD EPYC)."]}}